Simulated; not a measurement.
{"material": "amorphous InGaZnO₄", "defect": "Se in place of In", "method": "These results are calculated by density functional theory, in the hybrid HSE06 unless a key names another functional. The film is modelled by 6 periodic cells, with no surface, which were chosen from 8 for a low energy and a wide gap. First the learned potential PET-MAD-S 1.6 quenched them from the melt at about 60 K/ps, with springs to keep hot anions from pairing. r²SCAN then aged each by keeping whichever of over 100 local disturbances lowered it, and r²SCAN+rVV10 relaxed it to zero stress. Plain r²SCAN then relaxed its atoms once more. Each site is a random In atom of a cell. The film only relaxes about the defect, and isn't melted or annealed with it, so an impurity that was there during growth may be bonded otherwise. Our plane-wave PAW DFT code relaxed each charge at fixed volume and spin, first in r²SCAN (500 eV) from distorted starts and from the neighbouring charges' structures, and then in HSE06 (450 eV) from the best of those, at the k-point (¼, ¼, ¼), with Γ too for the band edges. Spin–orbit coupling and zero-point motion are left out. Charged cells have Kumagai and Oba's correction, and vertical levels that of Gake et al., both in our own code, with the film's dielectric constants from perturbation theory in r²SCAN, at Γ in one to three of its cells.", "known_error": "In our tests, mostly on vacancies, H and main-group guests in oxides and nitrides, a site's thermodynamic level in HSE06 moved by 0.05 eV in VASP at the same structures (root mean square), by 0.2 in a cell four times as large, and by 0.2 with 60% more starts, which moved a mean of six sites by 0.1. Most hardly moved, and a few by 1 eV or more. Those starts moved HSE06's vertical levels by 0.4 eV, and formation energies in both HSE06 and r²SCAN by 0.2, apart from two sites in Si₃N₄. Where we compared them, HSE06's gaps of such cells lay from about 1.5 eV under measured ones (SiO₂ and AlN) to about 1 over (Nb₂O₅), so whether a level near an edge is in a real film's gap isn't settled.", "check_against_measurements": "In HSE06, eleven vertical levels in amorphous oxides were 0.9 eV from measured absorption, photoemission and detrapping energies (root mean square), which misses our bar of 0.6, though an absorption also has the attraction that these leave out. The error in a change was 1.2 eV, against 2.1 for predicting none. HSE06's thermodynamic levels in two silicate glasses failed against redox potentials in melts: under 80% of pairs were in order, and changes were worse than predicting none. A melt compensates each charge and these cells don't, and the errors follow the defect's charge, by about 1 eV for each unit.", "definitions": "A level is the Fermi level at which two relaxed charges are equal in energy, whatever barrier lies between them. A vertical level keeps the atoms of its first charge, and has no attraction between electron and hole. Each method's edges are its own highest filled and lowest empty levels of the same cell with nothing added. They can be tail states, and they and the film's own traps can lie on the miscoordinated atoms that a fast quench leaves. U is the level at which a charge gains an electron less that at which it loses one. It is given only at sites where every carrier is on or beside the defect, and the spin on the Se changes in both steps with no bond between anions made or broken, so its mean needn't be the difference of the mean levels. A carrier counts as spread if under about half of it lies in a sphere of 15 atoms' volume. So small a cell can't hold a shallow, hydrogen-like state. A state with no unpaired electron is spin-restricted. Each method has its own state of each charge, which is the lowest that it found, except that one with a spread carrier has to be 0.7 eV lower to count, and one with a carrier trapped elsewhere 0.5 eV. Charges that weren't tried can be lower, as the film itself can trap further carriers. A bond is any contact within 0.45 Å of the covalent radii's sum that no third atom bridges at over 80°. Formation energies have the Fermi level at the method's own valence edge, and exchange atoms with trigonal Se and tetragonal In. They leave out what the glass itself gained, where undoing the defect shows a gain. If the Se held all the change, its formal valence would be the charge plus 3. An atom's spin or share is that in its Voronoi cell.", "charges_tried": ["+3", "+2", "+1", "0"], "site": "1 of 6", "place_angstrom": [0.12, 4.09, 2.6], "bonds_of_the_In_that_was_there_in_r2scan": "O at 2.03, O at 2.10, O at 2.15, O at 2.17, O at 2.25 Å", "the_host_cells_atoms_by_number_of_bonds_in_r2scan": {"Ga": {"4": 6, "5": 8, "6": 1}, "In": {"5": 6, "6": 9}, "O": {"2": 1, "3": 20, "4": 38, "5": 1}, "Zn": {"4": 11, "5": 3, "6": 1}}, "structure_before_relaxing_made_from_the_r2scan_host": {"lattice_angstrom": [[10.942, -0.154, -0.306], [-0.154, 10.827, 0.158], [-0.302, 0.157, 10.75]], "positions_angstrom": {"Ga1": [3.92, 10.62, 8.98], "Ga2": [4.67, 2.75, 1.48], "Ga3": [8.18, 0.43, 5.32], "Ga4": [5.01, 9.77, 6.33], "Ga5": [0.41, 10.18, 9.8], "Ga6": [4.98, 7.7, 8.51], "Ga7": [7.88, 6.59, 10.1], "Ga8": [2.89, 10.76, 1.01], "Ga9": [5.82, 5.01, 3.67], "Ga10": [0.45, 5.38, 10.34], "Ga11": [8.26, 3.6, 6.56], "Ga12": [8.92, 6.56, 2.73], "Ga13": [6.26, 7.88, 3.9], "Ga14": [7.44, 6.81, 6.64], "Ga15": [8.37, 9.06, 1.46], "In16": [-0.2, 1.94, 5.29], "In17": [5.55, 2.37, 5.08], "In18": [5.66, 10.84, 2.97], "In19": [5.35, 5.43, 0.11], "In20": [1.69, 7.91, 7.05], "In21": [1.86, 0.28, 6.72], "In22": [2.35, 1.67, 3.27], "In23": [3.07, 6.03, 2.58], "In24": [2.75, 7.51, -0.29], "In25": [2.45, 4.02, 5.53], "In26": [0.57, 8.9, 2.4], "In27": [7.82, 9.44, 8.82], "In28": [8.68, 3.73, 10.2], "In29": [10.15, 1.23, 0.97], "O30": [9.84, 9.07, 9.24], "O31": [10.08, 5.34, 3.38], "O32": [4.79, 6.64, 4.02], "O33": [7.09, 9.92, 10.76], "O34": [3.82, 6.34, 9.24], "O35": [3.52, 3.52, 7.54], "O36": [9.29, 3.31, 8.1], "O37": [1.39, 9.42, 11.23], "O38": [9.79, 8.13, 3.26], "O39": [4.58, 4.26, 5.17], "O40": [9.6, 5.67, 9.81], "O41": [1.33, 4.12, 9.21], "O42": [6.87, 3.57, 4.03], "O43": [8.33, 0.29, 7.45], "O44": [0.33, 1.56, 7.42], "O45": [2.93, 1.9, 1.26], "O46": [1.66, 6.07, 0.93], "O47": [4.3, 7.04, 1.15], "O48": [4.81, 9.42, 4.46], "O49": [6.53, 3.07, 7.01], "O50": [3.78, 11.0, 7.17], "O51": [2.11, 4.25, 3.4], "O52": [8.77, 2.26, 5.42], "O53": [2.21, -0.34, 2.62], "O54": [9.93, 10.03, 1.48], "O55": [2.04, 1.89, 5.3], "O56": [8.43, 5.36, 6.09], "O57": [6.29, 0.52, 5.81], "O58": [7.02, 4.96, 10.36], "O59": [2.82, 0.84, 9.75], "O60": [5.72, 6.28, 7.21], "O61": [6.14, 7.41, 10.08], "O62": [4.22, 3.69, 10.53], "O63": [6.76, 8.94, 2.45], "O64": [2.45, 5.96, 6.43], "O65": [1.06, 6.87, 9.0], "O66": [7.18, 8.17, 5.47], "O67": [4.83, 4.52, 2.15], "O68": [5.95, 9.24, 7.88], "O69": [6.26, 1.79, 1.43], "O70": [7.18, 6.3, 3.23], "O71": [4.48, 1.68, 3.42], "O72": [1.47, 9.47, 5.53], "O73": [0.13, 1.08, 10.25], "O74": [8.47, 7.42, 11.72], "O75": [7.66, 0.65, 3.5], "O76": [-0.36, 7.47, 6.56], "O77": [9.75, 10.63, 5.23], "O78": [3.97, 8.96, 9.68], "O79": [1.44, 9.65, 8.36], "O80": [11.18, 1.84, 2.84], "O81": [5.44, 1.08, 9.13], "O82": [4.58, 10.18, 1.33], "O83": [0.31, 4.06, 5.92], "O84": [2.0, 7.68, 3.3], "O85": [8.15, 7.33, 8.29], "O86": [9.11, 3.06, 1.6], "O87": [3.84, 8.24, 6.88], "O88": [8.72, 1.49, -0.64], "O89": [0.32, 3.55, 0.58], "Zn90": [0.23, 3.51, 7.78], "Zn91": [1.79, 2.4, -0.31], "Zn92": [9.68, 1.3, 8.42], "Zn93": [5.19, 4.44, 7.19], "Zn94": [7.72, 2.47, 2.73], "Zn95": [6.65, 0.99, 10.67], "Zn96": [2.66, 5.19, 8.29], "Zn97": [6.65, 1.21, 7.69], "Zn98": [10.31, 8.85, 5.02], "Zn99": [5.57, 8.6, 0.63], "Zn100": [10.29, 5.62, 5.32], "Zn101": [4.0, 2.49, 9.1], "Zn102": [2.89, 9.17, 4.14], "Zn103": [4.2, 6.64, 5.83], "Zn104": [10.15, 7.34, 8.29], "Se105": [0.12, 4.09, 2.6]}}, "gap_in_hse06_ev": 2.77, "gap_in_r2scan_ev": 1.57, "levels": [{"charges": "+3/+2", "above_valence_edge_in_hse06_ev": 1.54, "below_conduction_edge_in_hse06_ev": 1.23, "above_valence_edge_in_r2scan_ev": 0.49}, {"charges": "+2/+1", "above_valence_edge_in_hse06_ev": 0.7, "below_conduction_edge_in_hse06_ev": 2.07, "above_valence_edge_in_r2scan_ev": -0.06}, {"charges": "+1/0", "above_valence_edge_in_hse06_ev": 2.83, "below_conduction_edge_in_hse06_ev": -0.06, "above_valence_edge_in_r2scan_ev": 1.8, "notes_on_hse06": ["Here it lies above the conduction edge, so charge 0 is at best metastable."]}, {"charges": "+3/+1", "above_valence_edge_in_hse06_ev": 1.12, "below_conduction_edge_in_hse06_ev": 1.65, "above_valence_edge_in_r2scan_ev": 0.21}], "vertical_levels": [{"from_charge": "+2", "to_charge": "+3", "above_valence_edge_in_hse06_ev": -0.54, "below_conduction_edge_in_hse06_ev": 3.31, "notes_on_hse06": ["Here it lies within the valence band."]}, {"from_charge": "+2", "to_charge": "+1", "above_valence_edge_in_hse06_ev": 1.9, "below_conduction_edge_in_hse06_ev": 0.87}, {"from_charge": "+1", "to_charge": "+2", "above_valence_edge_in_hse06_ev": -0.28, "below_conduction_edge_in_hse06_ev": 3.05, "notes_on_hse06": ["Here it lies within the valence band."]}, {"from_charge": "0", "to_charge": "+1", "above_valence_edge_in_hse06_ev": 0.4, "below_conduction_edge_in_hse06_ev": 2.37}], "u_by_charge_in_hse06_ev": {"+2": -0.84, "+1": 2.13}, "states_in_hse06": [{"charge": "+3", "unpaired_electrons": 0, "lowest_of_the_charges_tried_at_fermi_levels": "below 1.12 eV", "formation_energy_in_r2scan_ev": 1.71, "correction_included_in_hse06_ev": 0.9, "bonds_of_the_added_Se": "O at 1.69, O at 1.70, O at 1.74, O at 1.81, O at 1.82 Å", "unpaired_electrons_tried_in_either_method": [0, 2], "starts": {"HSE06": 1, "r²SCAN": 17}, "largest_force_ev_per_angstrom": 0.033, "relaxed_positions_of_atoms_that_moved_over_0.15_angstrom": {"Ga3": [8.2, 0.53, 5.02], "Ga5": [0.7, 10.48, 9.57], "Ga7": [7.82, 6.4, 10.0], "Ga8": [2.63, 10.79, 1.03], "Ga10": [0.3, 5.76, 10.39], "Ga11": [8.3, 3.58, 6.81], "Ga12": [8.86, 6.09, 2.57], "Ga13": [6.41, 7.76, 3.98], "Ga14": [7.59, 6.81, 6.75], "Ga15": [8.32, 8.71, 1.54], "In16": [-0.2, 2.03, 5.53], "In19": [5.22, 5.35, -0.05], "In20": [1.81, 8.22, 6.41], "In21": [2.13, 0.45, 6.69], "In22": [2.53, 0.92, 3.57], "In24": [2.75, 7.64, -0.45], "In26": [0.51, 8.48, 2.15], "In27": [7.83, 9.43, 9.02], "In28": [8.67, 3.64, 10.37], "In29": [10.48, 0.66, 1.12], "O30": [9.95, 9.69, 8.73], "O31": [10.5, 5.37, 3.51], "O33": [6.95, 9.76, 10.9], "O34": [3.74, 6.41, 9.1], "O35": [3.37, 3.71, 7.56], "O36": [9.27, 3.1, 8.33], "O37": [1.34, 9.45, 11.05], "O38": [9.59, 7.87, 3.05], "O40": [9.47, 5.45, 9.85], "O41": [1.2, 4.31, 9.55], "O42": [6.78, 3.4, 3.73], "O43": [7.97, 0.69, 8.81], "O44": [0.47, 1.51, 7.54], "O45": [2.92, 1.82, 1.53], "O46": [1.35, 6.59, 1.03], "O47": [4.19, 6.95, 1.01], "O48": [5.18, 9.28, 4.57], "O50": [4.01, 11.12, 7.26], "O51": [1.71, 4.4, 3.36], "O52": [8.76, 2.25, 5.61], "O53": [1.28, -0.05, 2.27], "O54": [9.88, 9.52, 1.05], "O55": [1.92, 1.99, 5.21], "O56": [8.61, 5.31, 6.32], "O57": [6.55, 0.51, 5.9], "O58": [6.89, 4.74, 10.24], "O59": [2.69, 0.71, 9.76], "O61": [6.1, 7.23, 9.96], "O62": [3.87, 3.69, 10.56], "O63": [6.66, 8.77, 2.44], "O64": [2.41, 6.1, 6.28], "O65": [0.92, 6.96, 9.04], "O66": [7.64, 8.04, 5.39], "O67": [4.61, 4.48, 2.16], "O68": [6.12, 9.16, 7.81], "O69": [6.03, 1.61, 1.37], "O70": [7.21, 6.11, 3.37], "O71": [4.53, 1.27, 3.8], "O72": [2.16, 9.98, 5.15], "O73": [0.19, 1.32, 10.34], "O74": [8.26, 7.12, 11.67], "O75": [7.74, 0.59, 3.26], "O76": [-0.23, 7.69, 6.35], "O78": [4.12, 9.03, 9.76], "O79": [1.57, 9.65, 8.08], "O80": [10.7, 2.45, 3.08], "O81": [5.33, 1.25, 9.29], "O82": [3.91, 9.96, 2.07], "O83": [0.37, 4.07, 6.26], "O85": [8.36, 7.43, 8.37], "O86": [9.25, 4.26, 1.88], "O88": [8.75, 1.77, 0.74], "O89": [0.49, 3.9, 1.2], "Zn90": [0.26, 3.45, 8.12], "Zn91": [1.86, 2.71, 0.08], "Zn92": [9.78, 1.07, 8.41], "Zn94": [7.72, 2.39, 2.4], "Zn95": [6.84, 0.91, 10.62], "Zn96": [2.36, 5.41, 8.22], "Zn97": [6.53, 1.31, 7.74], "Zn98": [9.53, 8.68, 4.85], "Zn99": [5.62, 8.39, 0.63], "Zn100": [10.45, 5.64, 5.6], "Zn102": [3.39, 8.98, 3.77], "Zn104": [10.36, 7.89, 8.02], "Se105": [0.0, 4.18, 2.81]}}, {"charge": "+2", "unpaired_electrons": 1, "carriers": "on or beside the defect", "formation_energy_in_r2scan_ev": 2.2, "correction_included_in_hse06_ev": 0.37, "bonds_of_the_added_Se": "O at 1.72, O at 1.73, O at 1.84, O at 1.86 Å", "atoms_with_most_spin": [{"atom": "O89", "spin": 0.23, "from_the_added_atom_angstrom": 1.9, "bonds": "Se at 1.86, Zn at 2.18, In at 2.30, In at 2.49 Å"}, {"atom": "Se105", "spin": 0.22}, {"atom": "O31", "spin": 0.21, "from_the_added_atom_angstrom": 1.8, "bonds": "Se at 1.84, Ga at 1.97, Zn at 2.02 Å"}, {"atom": "O51", "spin": 0.18, "from_the_added_atom_angstrom": 2.4, "bonds": "In at 2.15, In at 2.24, In at 2.28 Å"}], "unpaired_electrons_tried_in_either_method": [1], "starts": {"HSE06": 2, "r²SCAN": 24}, "largest_force_ev_per_angstrom": 0.036, "relaxed_positions_of_atoms_that_moved_over_0.15_angstrom": {"Ga1": [3.74, 10.67, 9.03], "Ga2": [4.73, 2.83, 1.17], "Ga3": [8.14, 0.52, 5.04], "Ga5": [0.64, 10.41, 9.7], "Ga8": [2.65, 10.83, 1.14], "Ga10": [0.43, 5.71, 10.23], "Ga11": [8.23, 3.56, 6.84], "Ga12": [8.91, 6.24, 2.61], "Ga13": [6.35, 7.79, 3.98], "Ga14": [7.53, 6.81, 6.77], "Ga15": [8.33, 8.88, 1.62], "In16": [-0.27, 2.08, 5.49], "In20": [1.73, 8.09, 6.77], "In21": [1.99, 0.33, 6.5], "In22": [2.5, 1.95, 3.27], "In27": [7.78, 9.43, 9.04], "In29": [10.51, 0.99, 1.15], "O30": [9.92, 9.59, 8.82], "O31": [10.36, 5.34, 3.59], "O33": [6.98, 9.82, 10.95], "O35": [3.42, 3.7, 7.47], "O36": [9.27, 3.12, 8.32], "O38": [9.6, 7.97, 3.16], "O41": [1.27, 4.24, 9.41], "O42": [6.84, 3.4, 3.74], "O43": [7.96, 0.68, 8.75], "O45": [3.06, 2.03, 1.28], "O48": [5.06, 9.27, 4.6], "O50": [3.87, 11.12, 7.21], "O52": [8.7, 2.23, 5.66], "O53": [1.41, 0.32, 2.33], "O54": [9.86, 9.85, 1.41], "O55": [1.84, 1.99, 5.2], "O56": [8.5, 5.29, 6.34], "O57": [6.47, 0.5, 5.89], "O59": [2.59, 0.72, 9.89], "O62": [4.19, 3.8, 10.31], "O65": [0.99, 7.06, 9.0], "O66": [7.58, 8.05, 5.41], "O68": [6.1, 9.2, 7.82], "O69": [6.01, 1.56, 1.35], "O70": [7.22, 6.17, 3.32], "O71": [4.38, 1.3, 3.85], "O72": [1.85, 9.61, 5.3], "O73": [0.09, 1.25, 10.25], "O75": [7.62, 0.6, 3.32], "O76": [-0.34, 7.63, 6.47], "O78": [4.08, 9.07, 9.81], "O79": [1.64, 9.74, 8.24], "O80": [10.49, 2.52, 3.09], "O81": [5.26, 1.12, 9.25], "O82": [3.92, 9.92, 2.05], "O83": [0.34, 4.1, 6.22], "O85": [8.31, 7.42, 8.38], "O86": [9.21, 4.42, 1.73], "O88": [8.64, 1.85, 0.7], "O89": [0.24, 3.32, 1.07], "Zn90": [0.23, 3.42, 8.03], "Zn91": [1.83, 2.52, -0.2], "Zn92": [9.76, 1.03, 8.33], "Zn93": [5.15, 4.55, 7.02], "Zn94": [7.66, 2.34, 2.37], "Zn95": [6.82, 0.93, 10.58], "Zn96": [2.56, 5.33, 8.29], "Zn97": [6.47, 1.21, 7.73], "Zn98": [9.52, 8.68, 4.99], "Zn100": [10.34, 5.61, 5.59], "Zn101": [4.16, 2.63, 8.85], "Zn102": [3.18, 9.15, 3.88], "Zn103": [4.22, 6.79, 5.8], "Zn104": [10.26, 7.8, 8.12], "Se105": [-0.16, 4.2, 2.65]}}, {"charge": "+1", "unpaired_electrons": 0, "carriers": "on or beside the defect", "lowest_of_the_charges_tried_at_fermi_levels": "above 1.12 eV", "formation_energy_in_r2scan_ev": 2.14, "correction_included_in_hse06_ev": 0.06, "bonds_of_the_added_Se": "O at 1.73, O at 1.76, O at 1.85, O at 2.08 Å", "unpaired_electrons_tried_in_either_method": [0, 2], "starts": {"HSE06": 1, "r²SCAN": 35}, "largest_force_ev_per_angstrom": 0.035, "relaxed_positions_of_atoms_that_moved_over_0.15_angstrom": {"Ga1": [3.7, 10.63, 9.0], "Ga2": [4.71, 2.85, 1.16], "Ga3": [8.14, 0.52, 5.03], "Ga5": [0.57, 10.32, 9.7], "Ga8": [2.63, 10.89, 1.11], "Ga10": [0.45, 5.7, 10.21], "Ga11": [8.24, 3.56, 6.84], "Ga12": [8.85, 6.27, 2.63], "Ga15": [8.32, 8.9, 1.63], "In16": [-0.28, 2.13, 5.42], "In20": [1.72, 8.07, 6.83], "In21": [1.96, 0.33, 6.48], "In22": [2.49, 2.03, 3.26], "In26": [0.47, 8.96, 2.51], "In27": [7.77, 9.42, 9.03], "In29": [10.47, 1.04, 1.1], "O30": [9.89, 9.48, 8.8], "O31": [10.18, 5.33, 3.63], "O33": [6.98, 9.82, 10.94], "O35": [3.42, 3.63, 7.49], "O36": [9.29, 3.13, 8.3], "O38": [9.55, 8.02, 3.15], "O41": [1.27, 4.25, 9.37], "O42": [6.84, 3.4, 3.72], "O43": [7.99, 0.65, 8.69], "O45": [3.01, 2.09, 1.26], "O48": [5.02, 9.28, 4.6], "O51": [2.32, 4.22, 3.5], "O52": [8.7, 2.23, 5.63], "O53": [1.4, 0.35, 2.31], "O54": [9.84, 9.89, 1.39], "O55": [1.82, 1.99, 5.18], "O56": [8.48, 5.29, 6.35], "O57": [6.47, 0.5, 5.89], "O58": [7.02, 4.87, 10.22], "O59": [2.68, 0.82, 9.88], "O62": [4.24, 3.8, 10.28], "O65": [1.01, 7.08, 8.99], "O66": [7.54, 8.04, 5.41], "O68": [6.08, 9.18, 7.81], "O69": [5.95, 1.55, 1.35], "O71": [4.37, 1.34, 3.86], "O72": [1.81, 9.57, 5.32], "O74": [8.36, 7.32, 11.69], "O75": [7.59, 0.62, 3.31], "O76": [-0.35, 7.62, 6.48], "O78": [4.07, 9.06, 9.81], "O79": [1.67, 9.78, 8.28], "O80": [10.48, 2.56, 3.03], "O81": [5.26, 1.07, 9.22], "O82": [3.87, 9.96, 2.07], "O83": [0.35, 4.11, 6.19], "O84": [1.99, 7.77, 3.17], "O86": [9.14, 4.45, 1.69], "O88": [8.54, 1.84, 0.65], "O89": [0.08, 3.22, 0.87], "Zn90": [0.25, 3.42, 7.99], "Zn91": [1.69, 2.54, -0.17], "Zn92": [9.77, 1.05, 8.28], "Zn94": [7.63, 2.35, 2.34], "Zn95": [6.76, 0.93, 10.57], "Zn97": [6.47, 1.22, 7.73], "Zn98": [9.49, 8.68, 5.01], "Zn100": [10.31, 5.62, 5.56], "Zn102": [3.15, 9.14, 3.88], "Zn104": [10.2, 7.68, 8.13], "Se105": [-0.22, 4.3, 2.62]}}, {"charge": "0", "unpaired_electrons": 1, "carriers": "on or beside the defect", "formation_energy_in_r2scan_ev": 3.94, "bonds_of_the_added_Se": "O at 1.75, O at 1.75 Å", "atoms_with_most_spin": [{"atom": "Se105", "spin": 0.58}, {"atom": "O86", "spin": 0.13, "from_the_added_atom_angstrom": 1.8, "bonds": "Se at 1.75, Ga at 2.03, In at 2.53 Å"}, {"atom": "O31", "spin": 0.11, "from_the_added_atom_angstrom": 1.7, "bonds": "Se at 1.75, Ga at 1.96, Zn at 2.01 Å"}], "unpaired_electrons_tried_in_either_method": [1], "starts": {"HSE06": 1, "r²SCAN": 28}, "largest_force_ev_per_angstrom": 0.049, "relaxed_positions_of_atoms_that_moved_over_0.15_angstrom": {"Ga1": [3.72, 10.64, 9.0], "Ga2": [4.56, 2.85, 1.29], "Ga3": [8.13, 0.54, 4.99], "Ga10": [0.4, 5.19, 10.6], "Ga12": [8.86, 6.4, 2.59], "Ga15": [8.41, 9.01, 1.62], "In20": [1.67, 8.05, 6.97], "In21": [1.96, 0.35, 6.6], "In22": [2.3, 1.85, 3.28], "In27": [7.81, 9.39, 9.0], "In29": [10.36, 1.14, 1.05], "O30": [9.9, 9.15, 9.03], "O31": [10.41, 5.69, 3.56], "O33": [7.09, 9.91, 10.92], "O35": [3.45, 3.65, 7.52], "O36": [9.26, 3.19, 8.22], "O38": [9.56, 8.13, 3.15], "O42": [6.86, 3.44, 3.79], "O43": [8.09, 0.58, 8.49], "O57": [6.45, 0.51, 5.81], "O59": [2.77, 0.92, 9.87], "O62": [4.18, 3.79, 10.39], "O65": [1.21, 7.05, 8.84], "O66": [7.5, 8.06, 5.39], "O68": [6.11, 9.17, 7.77], "O69": [5.96, 1.7, 1.37], "O71": [4.37, 1.41, 3.7], "O72": [1.65, 9.56, 5.49], "O75": [7.65, 0.66, 3.24], "O77": [9.57, 10.57, 5.37], "O79": [1.65, 9.85, 8.37], "O80": [11.07, 1.7, 2.91], "O82": [4.46, 10.04, 1.44], "O86": [9.16, 4.54, 1.82], "O88": [8.5, 1.94, 0.6], "O89": [0.09, 3.36, 0.62], "Zn92": [9.81, 1.15, 8.24], "Zn94": [7.57, 2.45, 2.33], "Zn96": [2.53, 5.35, 8.3], "Zn98": [9.51, 8.66, 5.07], "Zn100": [10.35, 5.64, 5.57], "Se105": [-0.19, 4.48, 2.84]}}]}